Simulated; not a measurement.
{"material": "amorphous Zr₈₁Al₁₃La₆ oxide", "family": "amorphous high-κ oxides", "design": {"base": "Zr", "second": "Al", "second_percent": 13, "third": "La", "third_percent": 6, "fourth": null, "fourth_percent": 0, "nitrogen": 0}, "nominal_atomic_percent": {"Al": 4.48, "La": 2.07, "O": 65.58, "Zr": 27.88}, "method": "One cell of this glass, which learned potentials quenched from the melt and DFT then relaxed. One cell's values scatter about the glass's. Springs kept the hot anions from pairing. So fast a quench leaves more disorder than a real glass has, and the composition may really crystallise or unmix. VASP then calculated the cells in r²SCAN+rVV10 at one k-point, without spin. A cell counts as relaxed if no force is over 0.15 eV/Å. A learned potential proposes how the ions follow a strain or a field, and directions in which it slides are pinned. That can leave one cell's modulus a fifth too high. The moduli are Voigt's averages, an upper bound. Neighbours are counted within 1.32 times the cation's usual distance to its three nearest anions, and their means are over the cations. The mean bond length averages each kind of bond's median. The formation energy is from the elements' crystals and molecules, whose runs had their own cutoff and k-meshes, with no correction. The electrons' responses are plain r²SCAN's. The spectrum is of independent electrons on a finer mesh, with the empty bands raised by HSE06's shift. Tauc's line is fitted where α is 30,000 to 200,000 per cm, and no gap is given where it ends well below the cells' lowest transitions. The index is at 633 nm, from ε∞ in a finite field, with that spectrum's dispersion.", "check_against_measurements": {"summary": "Against measurements on dense films and bulk glasses of oxides and oxynitrides, this method's mean error, and its root-mean-square error in a change, were: density 1% low and 5% (45 cases); Young's modulus 18% low and 21% (29 cases); index 1% high and 3% (34 cases); dielectric constant κ 3% low and 37% (76 cases); Tauc gap 13% low and 23% (31 cases, and 1 with no value). Over amorphous materials of all sorts, they were 1% high and 2% for 50 bond lengths, and 1% high and 13% for 53 coordination numbers. No formation energy or thermal conductivity was compared.", "properties": {"density": {"bar": "met", "least_change_taken_as_resolved": "12%"}, "Young's modulus": {"bar": "missed, with an error in a change of 21% (23% among films), against a bar of 11% and 64% for predicting no change", "least_change_taken_as_resolved": "26%"}, "refractive index": {"bar": "missed, with an error in a change of 4.1% among films, against a bar of 3.5% and 19% for predicting no change", "least_change_taken_as_resolved": "7%"}, "dielectric constant κ": {"bar": "missed, with an error in a change of 37% (45% among films), against a bar of 15% and 90% for predicting no change", "least_change_taken_as_resolved": "57%"}, "Tauc gap": {"bar": "missed, with an error in a change of 23%, against a bar of 9% and 39% for predicting no change", "least_change_taken_as_resolved": "26%"}, "mean bond length": {"bar": "missed, with an error in a change of 2.7% among films, against a bar of 2% and 22% for predicting no change", "least_change_taken_as_resolved": "4%"}, "mean coordination number": {"bar": "missed, with an error in a change of 13% (15% among films), against a bar of 10% and 69% for predicting no change", "least_change_taken_as_resolved": "17%"}}}, "known_limit": "In the comparison with measurements, five of nine films with much La or Zr had a calculated κ of 1.6 to 1.8 times the measured one, though two of LaLuO₃ had a third too little. So a rise in κ that comes from adding either may not be real.", "atoms_in_the_cell": {"Al": 5, "La": 3, "O": 66, "Zr": 27}, "density_g_per_cm3": 5.568, "youngs_modulus_gpa": 134.793, "mean_coordination": 6.543, "mean_bond_length_angstrom": 2.153, "formation_energy_ev_per_atom": -3.647, "static_dielectric_constant": 26.094, "refractive_index": 2.168, "tauc_gap_ev": 5.157, "bulk_modulus_gpa": 144.994, "shear_modulus_gpa": 50.107, "electronic_dielectric_constant": 4.549, "hse06_gap_between_levels_at_gamma_ev": 5.009, "failures": [], "structure_from_the_learned_potential": {"cubic_cell_side_angstrom": 10.688, "positions_angstrom": {"Al": [[2.435, 6.329, 6.111], [3.551, 6.813, 1.66], [7.034, 2.9, 6.556], [8.207, 4.745, 8.852], [2.229, 9.392, 0.565]], "La": [[6.209, 2.756, 0.72], [9.418, 6.271, 0.659], [2.234, 0.92, 8.807]], "O": [[7.593, 2.322, 4.964], [5.311, 8.235, 10.013], [0.345, 9.488, 4.498], [2.421, 4.14, 4.428], [3.708, 10.203, 7.144], [7.924, 7.367, 6.203], [3.579, 10.473, 0.796], [1.039, 6.18, 9.387], [7.34, 4.7, 10.483], [10.352, 1.466, 5.07], [9.971, 8.553, 1.828], [10.503, 4.191, 4.61], [0.425, 6.083, 2.347], [2.2, 7.459, 4.68], [5.578, 0.249, 2.345], [6.024, 10.497, 5.091], [9.085, 10.398, 8.79], [1.569, 2.026, 3.13], [5.153, 7.975, 6.179], [8.747, 10.498, 3.555], [8.268, 1.883, 7.464], [4.791, 7.853, 2.358], [0.845, 9.861, 10.252], [4.441, 2.09, 4.011], [5.698, 1.84, 7.328], [7.05, 7.091, 0.87], [8.008, 5.003, 5.32], [5.148, 6.399, 8.132], [2.651, 3.726, 8.916], [10.022, 3.387, 2.223], [2.858, 8.867, 9.456], [7.119, 8.234, 3.664], [10.067, 0.76, 1.361], [2.5, 7.782, 7.186], [5.511, 0.704, 10.012], [1.28, 3.936, 0.666], [8.853, 9.857, 6.332], [7.784, 6.561, 8.793], [5.418, 6.255, 4.39], [7.684, 2.369, 2.443], [5.666, 4.536, 2.482], [3.745, 2.509, 1.252], [4.09, 6.073, 0.182], [6.597, 9.44, 8.101], [0.903, 10.131, 7.427], [1.133, 5.254, 6.677], [4.978, 4.001, 9.708], [5.656, 3.892, 5.723], [2.175, 7.834, 1.39], [9.484, 4.648, 7.591], [8.102, 1.957, 10.204], [3.872, 5.338, 6.263], [7.541, 10.016, 0.211], [8.344, 5.434, 2.652], [1.654, 10.151, 2.338], [2.196, 0.794, 5.412], [3.286, 2.544, 6.704], [6.819, 4.295, 7.741], [3.074, 5.222, 2.309], [10.014, 7.165, 4.392], [10.31, 7.587, 7.222], [9.713, 8.089, 9.746], [0.487, 2.042, 9.689], [0.616, 2.422, 7.301], [3.626, 9.95, 4.302], [9.695, 4.356, 9.944]], "Zr": [[6.256, 6.048, 6.286], [5.191, 8.654, 4.332], [2.052, 9.426, 5.793], [0.641, 4.296, 8.625], [8.637, 3.744, 3.754], [7.078, 0.857, 3.654], [9.86, 2.56, 0.348], [4.369, 0.954, 5.815], [4.426, 4.3, 4.127], [5.971, 6.151, 9.997], [9.898, 0.792, 7.017], [5.603, 9.768, 0.587], [3.206, 4.189, 0.234], [7.161, 0.634, 8.815], [9.542, 9.804, 0.254], [0.11, 0.512, 3.254], [9.834, 5.838, 5.998], [3.354, 0.909, 2.549], [4.512, 8.477, 8.15], [4.48, 3.868, 7.692], [1.153, 4.284, 2.728], [0.84, 7.926, 3.046], [6.627, 6.372, 2.655], [1.399, 2.681, 5.479], [0.982, 8.071, 8.776], [8.819, 8.729, 4.702], [8.463, 8.397, 8.003]]}}, "structure_relaxed_by_dft": {"cubic_cell_side_angstrom": 10.668, "positions_angstrom": {"Al": [[2.448, 6.396, 6.034], [3.574, 6.772, 1.663], [6.984, 2.864, 6.582], [8.189, 4.733, 8.771], [2.162, 9.359, 0.737]], "La": [[6.214, 2.727, 0.706], [9.452, 6.264, 0.518], [2.443, 0.678, 9.039]], "O": [[7.59, 2.35, 5.005], [5.348, 8.168, 9.979], [0.312, 9.521, 4.493], [2.404, 4.161, 4.408], [3.742, 10.196, 7.199], [7.929, 7.377, 6.209], [3.519, 10.452, 0.769], [0.996, 6.248, 9.427], [7.347, 4.615, 10.391], [10.375, 1.484, 5.179], [9.938, 8.478, 1.728], [10.471, 4.252, 4.588], [0.427, 6.015, 2.315], [2.169, 7.491, 4.628], [5.505, 0.17, 2.402], [6.004, 10.472, 5.137], [8.998, 10.371, 8.827], [1.686, 1.991, 3.226], [5.17, 7.952, 6.143], [8.704, 10.566, 3.567], [8.243, 1.935, 7.531], [4.767, 7.932, 2.28], [0.873, 9.732, 10.284], [4.504, 2.083, 4.01], [5.681, 1.821, 7.349], [7.045, 6.973, 0.962], [7.875, 5.216, 4.96], [5.13, 6.312, 8.116], [2.602, 3.915, 8.854], [10.116, 2.976, 2.381], [2.91, 8.893, 9.411], [7.117, 8.253, 3.691], [10.11, 0.691, 1.344], [2.523, 7.798, 7.153], [5.46, 0.644, 10.01], [1.208, 3.737, 0.646], [8.894, 9.949, 6.412], [7.778, 6.556, 8.833], [5.344, 6.29, 4.312], [7.608, 2.341, 2.466], [5.71, 4.546, 2.486], [3.722, 2.474, 1.218], [4.059, 6.052, 0.156], [6.577, 9.406, 8.078], [0.957, 10.119, 7.507], [1.105, 5.389, 6.59], [4.938, 3.954, 9.711], [5.639, 3.91, 5.705], [2.169, 7.764, 1.427], [9.384, 4.793, 7.442], [8.119, 1.849, 10.254], [3.854, 5.38, 6.188], [7.469, 9.904, 0.326], [8.453, 5.174, 2.396], [1.624, 10.114, 2.375], [2.201, 0.809, 5.527], [3.296, 2.617, 6.69], [6.813, 4.313, 7.672], [3.069, 5.155, 2.252], [9.88, 7.236, 4.273], [10.324, 7.651, 7.135], [9.702, 8.113, 9.666], [0.3, 1.576, 9.499], [0.555, 2.659, 7.305], [3.602, 9.966, 4.347], [9.711, 4.248, 9.772]], "Zr": [[6.218, 6.062, 6.212], [5.171, 8.636, 4.265], [2.0, 9.446, 5.787], [0.643, 4.487, 8.439], [8.651, 3.659, 3.727], [6.983, 0.885, 3.693], [9.955, 2.474, 0.267], [4.341, 0.96, 5.853], [4.417, 4.301, 4.091], [5.98, 6.103, 10.023], [9.974, 0.914, 7.281], [5.549, 9.636, 0.656], [3.166, 4.175, 0.209], [7.078, 0.621, 8.792], [9.472, 9.817, 0.233], [0.085, 0.638, 3.281], [9.775, 5.937, 5.866], [3.375, 0.896, 2.565], [4.543, 8.429, 8.113], [4.447, 3.967, 7.679], [1.123, 4.224, 2.74], [0.762, 7.915, 3.016], [6.848, 6.269, 2.795], [1.421, 2.705, 5.52], [1.008, 8.14, 8.748], [8.797, 8.873, 4.768], [8.459, 8.403, 7.984]]}}, "run_times": ["melt and quench on the learned potential PET-MAD-S 1.6 (with VASP's single points, to correct its pressure), 6 runs (99 to 101 atoms): 8,147 to 8,741 s each on 4 vCPUs (AMD EPYC).", "r²SCAN+rVV10 relaxation in VASP, 6 runs (99 to 101 atoms): 379 to 1,532 s each on 16 vCPUs (AMD EPYC, Intel Xeon).", "r²SCAN response to a field in VASP, 4 runs (99 to 101 atoms): 1,450 to 3,609 s each on 16 vCPUs (AMD EPYC, Intel Xeon).", "r²SCAN+rVV10 force constants in VASP, 4 runs (99 to 101 atoms): 672 to 818 s each on 16 vCPUs (AMD EPYC, Intel Xeon).", "r²SCAN+rVV10 elastic constants in VASP, 6 runs (99 to 101 atoms): 832 to 1,576 s each on 16 vCPUs (AMD EPYC, Intel Xeon).", "HSE06 levels in VASP, 4 runs (99 to 101 atoms): 271 to 395 s each on 16 vCPUs (AMD EPYC, Intel Xeon).", "r²SCAN optical spectrum in VASP, 4 runs (99 to 101 atoms): 804 to 1,600 s each on 16 vCPUs (AMD EPYC, Intel Xeon)."]}